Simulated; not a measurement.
{"formula": "MgAl2O4", "space_group": "Cmcm", "property": "point defect", "of": {"defect": "Be on Al's site"}, "method": {"name": "HSE06 supercell at one k-point, with the atoms held where r²SCAN left them after a search in PBEsol, and corrected for its size", "program": "VASP 6.6.1, with our DFT code for the band gap and the permittivities, and pydefect 0.10.1 for the correction", "known_error": "Only two deep acceptors' levels were checked, which were 0.06 and 0.13 eV deeper than measured; it binds localised holes less deeply than our study in r²SCAN, by up to 2 eV in the widest gaps."}, "notes": ["Charges from +1 to −1 were calculated, in a supercell of 112 atoms whose images lie 10.7 Å apart. There, at one mean-value k-point, away from Γ, VASP relaxed eight defect structures with PBEsol, and then, with r²SCAN, the best at each charge that the defect held. A relaxation stops, often at its first step in the second functional, once it is predicted to gain under 4 meV more in the first or 8 meV in the second, and that gain is counted. One that runs out of steps may have up to 50 meV left. The size correction (after Kumagai and Oba) uses a static permittivity of 11.5 to 18.4 by axis.", "This Be has no valence electron left to give once the defect's charge is −1, so at +1 the further holes are on the host's atoms, some of which may have formed a new bond. Only the nearest neighbours are listed, so longer bonds may be left out.", "The remaining notes are on the crystal's structure and ground state.", "The gap in r²SCAN is typically 20 to 30% too narrow, by our tests."], "caution": "Some of these results are doubtful; see the notes after them.", "structure": {"cell": {"a": 2.775, "b": 9.17, "c": 9.372}, "sites": [["Mg", "4c", 0, 0.1113, 0.25], ["Al", "8f", 0, 0.3656, 0.0731], ["O", "4a", 0, 0, 0], ["O", "4c", 0, 0.4518, 0.25], ["O", "8f", 0, 0.2699, 0.6101]], "relaxed_in": "r²SCAN", "starting_structure": "a calculated one from the Open Quantum Materials Database"}, "values": {"host_band_gap_eV": 7.12, "stable_charges": [1, 0, -1], "further_charges_may_be_stable": true, "transition_levels": [{"charges": "+1/0", "above_valence_band_eV": 0.37, "below_conduction_band_eV": 6.74}, {"charges": "0/-1", "above_valence_band_eV": 1.03, "below_conduction_band_eV": 6.09}]}, "ground_state": {"method": "r²SCAN", "program": "our DFT code", "energy_above_hull_meV_per_atom": 97, "magnetic_order": "none"}, "notes_on_the_results": {"notes": ["VASP then ran HSE06 on three of the defect's structures and on the perfect cell, with the atoms held. Those are the states that were stable in r²SCAN or might become so, and the hybrid hasn't tested any other charge. The valence-band top is the perfect cell's highest level, moved by r²SCAN's step from its k-point to the true top, and the gap of 7.1 eV is HSE06's by our DFT code.", "As the Fermi level rises through the gap, the defect's charge goes from +1 to 0, then −1. (+1/0) lies 0.37 eV above the valence-band top and 6.74 eV below the conduction-band bottom. (0/−1) lies 1.03 eV above the valence-band top and 6.09 eV below the conduction-band bottom.", "Counting from the valence-band top, the study from r²SCAN's energies, in the same gap, has (0/−1) at 1.87 eV. That study's energy at a charge of 0 isn't plain r²SCAN's, whose self-interaction tends to spread a carrier. The trapped hole's energy is taken from its orbital, as calculated in the same structure without that carrier.", "At a charge of −1, it has 3 O at 1.64 to 1.69 Å, where Al had 6 O at 1.84 to 1.98 Å (of which 3 O are now 2.14 to 2.36 Å away), and lies 0.4 Å off the site. At a charge of 0, with one unpaired electron and 68% of the atoms' spin on one O, it has 3 O at 1.54 to 1.63 Å, where Al had 6 O at 1.84 to 1.98 Å (of which 3 O are now 2.44 to 2.56 Å away), and lies 0.6 Å off the site. At a charge of +1, it has 4 O at 1.61 to 1.69 Å, where Al had 6 O at 1.84 to 1.98 Å (of which 2 O are now 2.30 to 2.60 Å away), and lies 0.6 Å off the site, and one O atom has moved 1.2 Å towards the defect's site.", "At a charge of +1, HSE06 leaves a force of 1.0 eV/Å, net of any in the perfect cell, on an atom, so that state might gain up to some tenths of an eV by relaxing. With self-interaction taken out, the study in r²SCAN traps a hole 1.87 eV from the valence-band top, at a charge of 0. Methods can differ by half an eV or more on such a carrier, even on one structure.", "No starting structure put a second hole into the first one's distortion, so a state with two may lie lower than any here, which would deepen its level or add one.", "In the study in r²SCAN, the last hole at a charge of +1 is bound hardly more deeply, if at all, than one that traps itself in the perfect crystal, which gains 0.88 eV with its self-interaction avoided. So it may belong or pass to the host, and that charge may not be stable. HSE06 often makes so wide a gap too narrow, by a few tenths of an eV or, in the widest, by over 2 eV, so levels may lie further from one edge or both than is given, and one just inside the true gap may be missed.", "The remaining notes are on the crystal's structure and ground state.", "The crystal lies 97 meV per atom above another structure of this formula, a measured one (COD 9005807) in space group Fd-3m."]}, "run_times": {"this_property": ["Our DFT code, r²SCAN single point (14 atoms, 80 k-points): 6 s on 4 vCPUs (AMD EPYC).", "Our DFT code, HSE06 single point with band energies (14 atoms, 40 k-points, bands at 3 k-points): 22 s on 16 vCPUs (AMD EPYC).", "Our DFT code, r²SCAN single point with band energies (14 atoms, 225 k-points, bands at 4 k-points): 14 s on 4 vCPUs (Intel Xeon).", "Our DFT code, r²SCAN DFPT Γ-point phonons, permittivity and Born charges with their ground state (14 atoms, 80 k-points, further k-points of its own for the field's response): 14 s on 16 vCPUs (AMD EPYC).", "pydefect, finite-size charge corrections, 16 runs: 2 to 3 s each on 4 vCPUs, summing to 33 s.", "Its runs, timed or not, include those on the perfect crystal, and the semilocal search for the defect's structures."]}}